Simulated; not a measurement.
{"material": "amorphous Hf₀.₉Mg₀.₁O₁.₉ on 4H-SiC", "family": "amorphous insulators on GaN and silicon carbide", "design": {"channel": "4H-SiC", "host": "Hf", "guest": "Mg", "share": 0.1, "nitrogen": 0}, "what": "one periodic stack of amorphous Hf₀.₉Mg₀.₁O₁.₉ and 4H-SiC(0001), with two interfaces", "formula": "Hf29Mg3C120H24O73Si120", "method": "Quenched from the melt with the learned potential PET-MAD, and partly relaxed in r²SCAN with the channel's inner planes held. The barriers use this stack's line-up, HSE06 edges for the channel, and dielectric-dependent PBE0 edges for the vibrating glass. The channel is two mirrored halves, whose backs are capped with hydrogen and face each other across a gap.", "check_against_measurements": {"summary": "Barriers for holes were compared with 18 photoemission values from three groups, mostly of simple oxides on GaN. A change of insulator within one group's values was 0.63 eV off, against 1.03 eV for predicting no change, but among the metal oxides alone it was hardly better than predicting no change. Barriers for electrons failed the same check (1.6 eV off, no better than no change), and oxynitrides, the interface's own dipole and the other properties are unchecked.", "properties": {"barrier for holes": {"bar": "missed, with an error in a change of 0.63 eV, where 0.5 was allowed and predicting no change gives 1.03", "least_change_taken_as_resolved": "0.65 eV"}}, "failed": {"barrier for electrons": "an error in a change of 1.63 eV, against a bar of 0.50 and 1.60 for predicting no change"}}, "known_limit": "Against 12 measured cases on GaN and SiC, ten of this method's conduction edges were within about 0.8 eV, as often high as low. MgO's was about 3 eV too low, and that of an oxide of Al and Ti 1.5 eV too high. So a change in the barrier for electrons between insulators was no better than predicting none.", "caveats": ["By our own rule, a cell is partly crystallised if its cations' strongest Bragg peak is over half a perfect crystal's. Glassy ones have 0.15 to 0.4 of it, and some lie between.", "The hybrid's gaps of these glasses can miss those of real films by about 2 eV either way. Silica's is 9.9 eV against a measured 8.9 (Afanas'ev and Stesmans, 2000), and MgO's barriers on GaN are 2.3 eV for holes and 0.1 for electrons, against a measured 1.2 and 2.8 (Supardan and colleagues, 2019)."], "against_photoemission": "This very pair wasn't compared. In the check's HfO₂ on 4H-SiC, the insulator's conduction edge over the channel's valence edge is 0.23 eV above one group's measured value, and the barrier for holes is 0.57 eV above one group's measured value. This design may miss by another amount.", "quench_ps": 13.8, "partly_crystallised": false, "strongest_bragg_peak_of_the_cations": 0.425, "barriers_ev": {"electrons": 0.695, "holes": 2.16}, "r2scan_gap_at_one_k_point_ev": 2.942, "largest_force_left_ev_angstrom": 0.054, "structure_from_learned_potential": {"lattice_angstrom": [[9.228, 5.328, 0.0], [-9.228, 5.328, 0.0], [0.0, 0.0, 43.561]], "sites_fractional": [["Si", 0.0087, 0.509, 0.6284], ["Si", 0.1693, 0.8433, 0.6319], ["Si", 0.0047, 0.0069, 0.6291], ["Si", 0.1701, 0.3365, 0.6285], ["Si", 0.3394, 0.671, 0.6292], ["Si", 0.3398, 0.1733, 0.6291], ["Si", 0.5045, 0.5052, 0.6306], ["Si", 0.6747, 0.845, 0.6284], ["Si", 0.5026, 0.9994, 0.6294], ["Si", 0.6764, 0.3395, 0.6304], ["Si", 0.8333, 0.6714, 0.6321], ["Si", 0.8392, 0.1782, 0.6274], ["C", 0.1739, 0.677, 0.616], ["C", 0.3373, 0.0045, 0.6157], ["C", 0.1715, 0.1699, 0.6145], ["C", 0.3378, 0.5033, 0.6151], ["C", 0.5049, 0.8372, 0.6141], ["C", 0.508, 0.3402, 0.6157], ["C", 0.6692, 0.6726, 0.6161], ["C", 0.8403, 0.0095, 0.6144], ["C", 0.6682, 0.1699, 0.6149], ["C", 0.8384, 0.5071, 0.6158], ["C", 0.0003, 0.8367, 0.6163], ["C", 0.0063, 0.3411, 0.6138], ["Si", 0.1681, 0.6691, 0.5719], ["Si", 0.3337, 0.0004, 0.5719], ["Si", 0.1673, 0.1668, 0.5712], ["Si", 0.3344, 0.5005, 0.5715], ["Si", 0.5006, 0.8339, 0.5711], ["Si", 0.5016, 0.3346, 0.5718], ["Si", 0.6668, 0.6673, 0.572], ["Si", 0.8345, 0.0015, 0.5711], ["Si", 0.6663, 0.1671, 0.5714], ["Si", 0.8338, 0.5014, 0.5719], ["Si", 0.9998, 0.8333, 0.5722], ["Si", 0.0011, 0.3347, 0.5709], ["C", 0.1667, 0.5, 0.557], ["C", 0.3333, 0.8333, 0.557], ["C", 0.1667, 1.0, 0.557], ["C", 0.3333, 0.3333, 0.557], ["C", 0.5, 0.6667, 0.557], ["C", 0.5, 0.1667, 0.557], ["C", 0.6667, 0.5, 0.557], ["C", 0.8333, 0.8333, 0.557], ["C", 0.6667, 1.0, 0.557], ["C", 0.8333, 0.3333, 0.557], ["C", 0.0, 0.6667, 0.557], ["C", 0.0, 0.1667, 0.557], ["Si", 0.1667, 0.5, 0.5135], ["Si", 0.3333, 0.8333, 0.5135], ["Si", 0.1667, 1.0, 0.5135], ["Si", 0.3333, 0.3333, 0.5135], ["Si", 0.5, 0.6667, 0.5135], ["Si", 0.5, 0.1667, 0.5135], ["Si", 0.6667, 0.5, 0.5135], ["Si", 0.8333, 0.8333, 0.5135], ["Si", 0.6667, 1.0, 0.5135], ["Si", 0.8333, 0.3333, 0.5135], ["Si", 0.0, 0.6667, 0.5135], ["Si", 0.0, 0.1667, 0.5135], ["C", 0.1667, 0.6667, 0.499], ["C", 0.3333, 0.0, 0.499], ["C", 0.1667, 0.1667, 0.499], ["C", 0.3333, 0.5, 0.499], ["C", 0.5, 0.8333, 0.499], ["C", 0.5, 0.3333, 0.499], ["C", 0.6667, 0.6667, 0.499], ["C", 0.8333, 0.0, 0.499], ["C", 0.6667, 0.1667, 0.499], ["C", 0.8333, 0.5, 0.499], ["C", 0.0, 0.8333, 0.499], ["C", 0.0, 0.3333, 0.499], ["Si", 0.1667, 0.6667, 0.4557], ["Si", 0.3333, 0.0, 0.4557], ["Si", 0.1667, 0.1667, 0.4557], ["Si", 0.3333, 0.5, 0.4557], ["Si", 0.5, 0.8333, 0.4557], ["Si", 0.5, 0.3333, 0.4557], ["Si", 0.6667, 0.6667, 0.4557], ["Si", 0.8333, 0.0, 0.4557], ["Si", 0.6667, 0.1667, 0.4557], ["Si", 0.8333, 0.5, 0.4557], ["Si", 0.0, 0.8333, 0.4557], ["Si", 0.0, 0.3333, 0.4557], ["C", 1.0, 0.5, 0.4414], ["C", 0.1667, 0.8333, 0.4414], ["C", 0.0, 0.0, 0.4414], ["C", 0.1667, 0.3333, 0.4414], ["C", 0.3333, 0.6667, 0.4414], ["C", 0.3333, 0.1667, 0.4414], ["C", 0.5, 0.5, 0.4414], ["C", 0.6667, 0.8333, 0.4414], ["C", 0.5, 1.0, 0.4414], ["C", 0.6667, 0.3333, 0.4414], ["C", 0.8333, 0.6667, 0.4414], ["C", 0.8333, 0.1667, 0.4414], ["Si", 1.0, 0.5, 0.3979], ["Si", 0.1667, 0.8333, 0.3979], ["Si", 0.0, 0.0, 0.3979], ["Si", 0.1667, 0.3333, 0.3979], ["Si", 0.3333, 0.6667, 0.3979], ["Si", 0.3333, 0.1667, 0.3979], ["Si", 0.5, 0.5, 0.3979], ["Si", 0.6667, 0.8333, 0.3979], ["Si", 0.5, 1.0, 0.3979], ["Si", 0.6667, 0.3333, 0.3979], ["Si", 0.8333, 0.6667, 0.3979], ["Si", 0.8333, 0.1667, 0.3979], ["C", 0.1667, 0.6667, 0.3834], ["C", 0.3333, 0.0, 0.3834], ["C", 0.1667, 0.1667, 0.3834], ["C", 0.3333, 0.5, 0.3834], ["C", 0.5, 0.8333, 0.3834], ["C", 0.5, 0.3333, 0.3834], ["C", 0.6667, 0.6667, 0.3834], ["C", 0.8333, 0.0, 0.3834], ["C", 0.6667, 0.1667, 0.3834], ["C", 0.8333, 0.5, 0.3834], ["C", 0.0, 0.8333, 0.3834], ["C", 0.0, 0.3333, 0.3834], ["H", 0.1667, 0.6667, 0.3589], ["H", 0.3333, 0.0, 0.3589], ["H", 0.1667, 0.1667, 0.3589], ["H", 0.3333, 0.5, 0.3589], ["H", 0.5, 0.8333, 0.3589], ["H", 0.5, 0.3333, 0.3589], ["H", 0.6667, 0.6667, 0.3589], ["H", 0.8333, 0.0, 0.3589], ["H", 0.6667, 0.1667, 0.3589], ["H", 0.8333, 0.5, 0.3589], ["H", 0.0, 0.8333, 0.3589], ["H", 0.0, 0.3333, 0.3589], ["Si", 0.9957, 0.4916, 0.9978], ["Si", 0.1627, 0.8298, 0.9998], ["Si", 0.9965, 0.9922, 0.0001], ["Si", 0.1656, 0.3303, 0.9979], ["Si", 0.3281, 0.6627, 0.0009], ["Si", 0.3331, 0.1629, 0.999], ["Si", 0.497, 0.4978, 0.0002], ["Si", 0.6646, 0.8303, 0.0006], ["Si", 0.4947, 0.9928, 0.9995], ["Si", 0.664, 0.3291, 0.9991], ["Si", 0.8292, 0.6584, 0.0008], ["Si", 0.8323, 0.1629, 0.9998], ["C", 0.1604, 0.6619, 0.0136], ["C", 0.3304, 0.9961, 0.014], ["C", 0.1654, 0.1619, 0.0128], ["C", 0.331, 0.4974, 0.0145], ["C", 0.4973, 0.8298, 0.0147], ["C", 0.4978, 0.3297, 0.0139], ["C", 0.6647, 0.6637, 0.0144], ["C", 0.8322, 0.9964, 0.0146], ["C", 0.6626, 0.1614, 0.0131], ["C", 0.8307, 0.4928, 0.0141], ["C", 0.9968, 0.8276, 0.0147], ["C", 0.9986, 0.3298, 0.014], ["Si", 0.1649, 0.6654, 0.0574], ["Si", 0.3328, 0.9995, 0.0576], ["Si", 0.1666, 0.1662, 0.057], ["Si", 0.3327, 0.4994, 0.0576], ["Si", 0.4996, 0.8329, 0.0579], ["Si", 0.4995, 0.3325, 0.0575], ["Si", 0.6662, 0.6662, 0.0578], ["Si", 0.8335, 0.9997, 0.0578], ["Si", 0.6659, 0.1659, 0.0572], ["Si", 0.8331, 0.4984, 0.0575], ["Si", 0.9996, 0.8324, 0.0579], ["Si", 0.0, 0.3331, 0.0572], ["C", 0.1667, 0.5, 0.0721], ["C", 0.3333, 0.8333, 0.0721], ["C", 0.1667, 1.0, 0.0721], ["C", 0.3333, 0.3333, 0.0721], ["C", 0.5, 0.6667, 0.0721], ["C", 0.5, 0.1667, 0.0721], ["C", 0.6667, 0.5, 0.0721], ["C", 0.8333, 0.8333, 0.0721], ["C", 0.6667, 1.0, 0.0721], ["C", 0.8333, 0.3333, 0.0721], ["C", 0.0, 0.6667, 0.0721], ["C", 0.0, 0.1667, 0.0721], ["Si", 0.1667, 0.5, 0.1156], ["Si", 0.3333, 0.8333, 0.1156], ["Si", 0.1667, 1.0, 0.1156], ["Si", 0.3333, 0.3333, 0.1156], ["Si", 0.5, 0.6667, 0.1156], ["Si", 0.5, 0.1667, 0.1156], ["Si", 0.6667, 0.5, 0.1156], ["Si", 0.8333, 0.8333, 0.1156], ["Si", 0.6667, 1.0, 0.1156], ["Si", 0.8333, 0.3333, 0.1156], ["Si", 0.0, 0.6667, 0.1156], ["Si", 0.0, 0.1667, 0.1156], ["C", 0.1667, 0.6667, 0.1301], ["C", 0.3333, 0.0, 0.1301], ["C", 0.1667, 0.1667, 0.1301], ["C", 0.3333, 0.5, 0.1301], ["C", 0.5, 0.8333, 0.1301], ["C", 0.5, 0.3333, 0.1301], ["C", 0.6667, 0.6667, 0.1301], ["C", 0.8333, 0.0, 0.1301], ["C", 0.6667, 0.1667, 0.1301], ["C", 0.8333, 0.5, 0.1301], ["C", 0.0, 0.8333, 0.1301], ["C", 0.0, 0.3333, 0.1301], ["Si", 0.1667, 0.6667, 0.1734], ["Si", 0.3333, 0.0, 0.1734], ["Si", 0.1667, 0.1667, 0.1734], ["Si", 0.3333, 0.5, 0.1734], ["Si", 0.5, 0.8333, 0.1734], ["Si", 0.5, 0.3333, 0.1734], ["Si", 0.6667, 0.6667, 0.1734], ["Si", 0.8333, 0.0, 0.1734], ["Si", 0.6667, 0.1667, 0.1734], ["Si", 0.8333, 0.5, 0.1734], ["Si", 0.0, 0.8333, 0.1734], ["Si", 0.0, 0.3333, 0.1734], ["C", 1.0, 0.5, 0.1877], ["C", 0.1667, 0.8333, 0.1877], ["C", 0.0, 0.0, 0.1877], ["C", 0.1667, 0.3333, 0.1877], ["C", 0.3333, 0.6667, 0.1877], ["C", 0.3333, 0.1667, 0.1877], ["C", 0.5, 0.5, 0.1877], ["C", 0.6667, 0.8333, 0.1877], ["C", 0.5, 1.0, 0.1877], ["C", 0.6667, 0.3333, 0.1877], ["C", 0.8333, 0.6667, 0.1877], ["C", 0.8333, 0.1667, 0.1877], ["Si", 1.0, 0.5, 0.2312], ["Si", 0.1667, 0.8333, 0.2312], ["Si", 0.0, 0.0, 0.2312], ["Si", 0.1667, 0.3333, 0.2312], ["Si", 0.3333, 0.6667, 0.2312], ["Si", 0.3333, 0.1667, 0.2312], ["Si", 0.5, 0.5, 0.2312], ["Si", 0.6667, 0.8333, 0.2312], ["Si", 0.5, 1.0, 0.2312], ["Si", 0.6667, 0.3333, 0.2312], ["Si", 0.8333, 0.6667, 0.2312], ["Si", 0.8333, 0.1667, 0.2312], ["C", 0.1667, 0.6667, 0.2457], ["C", 0.3333, 0.0, 0.2457], ["C", 0.1667, 0.1667, 0.2457], ["C", 0.3333, 0.5, 0.2457], ["C", 0.5, 0.8333, 0.2457], ["C", 0.5, 0.3333, 0.2457], ["C", 0.6667, 0.6667, 0.2457], ["C", 0.8333, 0.0, 0.2457], ["C", 0.6667, 0.1667, 0.2457], ["C", 0.8333, 0.5, 0.2457], ["C", 0.0, 0.8333, 0.2457], ["C", 0.0, 0.3333, 0.2457], ["H", 0.1667, 0.6667, 0.2702], ["H", 0.3333, 0.0, 0.2702], ["H", 0.1667, 0.1667, 0.2702], ["H", 0.3333, 0.5, 0.2702], ["H", 0.5, 0.8333, 0.2702], ["H", 0.5, 0.3333, 0.2702], ["H", 0.6667, 0.6667, 0.2702], ["H", 0.8333, 0.0, 0.2702], ["H", 0.6667, 0.1667, 0.2702], ["H", 0.8333, 0.5, 0.2702], ["H", 0.0, 0.8333, 0.2702], ["H", 0.0, 0.3333, 0.2702], ["O", 0.3971, 0.6136, 0.9137], ["O", 0.4165, 0.901, 0.9033], ["O", 0.8082, 0.4927, 0.7205], ["Hf", 0.1036, 0.9555, 0.7034], ["O", 0.4101, 0.5875, 0.7813], ["O", 0.8126, 0.6663, 0.6697], ["O", 0.9833, 0.9829, 0.8517], ["O", 0.1614, 0.8441, 0.9614], ["O", 0.3908, 0.8053, 0.7324], ["O", 0.7385, 0.187, 0.7781], ["O", 0.578, 0.3404, 0.7869], ["Hf", 0.2867, 0.3999, 0.8043], ["O", 0.784, 0.6731, 0.7523], ["O", 0.0551, 0.5328, 0.7315], ["Hf", 0.6195, 0.0742, 0.8797], ["O", 0.6697, 0.9512, 0.9089], ["Hf", 0.7652, 0.8461, 0.7619], ["Hf", 0.0719, 0.0606, 0.8101], ["O", 0.3504, 0.1848, 0.6669], ["O", 0.6721, 0.9985, 0.719], ["O", 0.9158, 0.945, 0.7238], ["O", 0.9051, 0.519, 0.7936], ["Hf", 0.2842, 0.8956, 0.8114], ["O", 0.1716, 0.3355, 0.9615], ["Mg", 0.5114, 0.164, 0.6848], ["Hf", 0.677, 0.5803, 0.7068], ["O", 0.9332, 0.239, 0.7207], ["O", 0.9652, 0.6254, 0.9089], ["O", 0.5265, 0.1537, 0.728], ["Hf", 0.4906, 0.8035, 0.934], ["O", 0.9913, 0.4799, 0.9597], ["O", 0.2777, 0.051, 0.8438], ["Hf", 0.7672, 0.8311, 0.8615], ["O", 0.8309, 0.1542, 0.9626], ["O", 0.9904, 0.1474, 0.9043], ["Hf", 0.4269, 0.2385, 0.8614], ["O", 0.2581, 0.213, 0.7856], ["O", 0.7664, 0.0537, 0.8554], ["Hf", 0.0856, 0.5441, 0.8195], ["O", 0.9274, 0.0466, 0.7801], ["Hf", 0.8556, 0.0208, 0.9341], ["O", 0.1476, 0.9203, 0.9034], ["Hf", 0.9721, 0.2432, 0.8681], ["O", 0.6607, 0.8372, 0.9627], ["O", 0.6676, 0.4511, 0.9081], ["O", 0.37, 0.3423, 0.8959], ["Hf", 0.0538, 0.8346, 0.8608], ["O", 0.5959, 0.8711, 0.7753], ["O", 0.1629, 0.8675, 0.669], ["Mg", 0.1852, 0.4875, 0.936], ["O", 0.0007, 0.0159, 0.6675], ["O", 0.8481, 0.1987, 0.6651], ["Hf", 0.327, 0.9899, 0.93], ["O", 0.663, 0.3342, 0.9608], ["O", 0.5454, 0.7009, 0.8597], ["Hf", 0.8269, 0.4285, 0.9253], ["O", 0.2838, 0.4669, 0.7235], ["O", 0.4583, 0.8958, 0.8295], ["O", 0.5019, 0.9883, 0.6675], ["O", 0.6157, 0.7249, 0.7199], ["Hf", 0.3509, 0.5073, 0.8749], ["Hf", 0.8548, 0.0534, 0.6951], ["Hf", 0.5572, 0.0168, 0.7549], ["O", 0.3515, 0.1615, 0.9602], ["O", 0.016, 0.5089, 0.6657], ["O", 0.7214, 0.7977, 0.8122], ["O", 0.9155, 0.365, 0.8372], ["O", 0.1175, 0.4174, 0.7833], ["O", 0.3223, 0.668, 0.9634], ["Hf", 0.9536, 0.6319, 0.7527], ["O", 0.2445, 0.1519, 0.7218], ["Hf", 0.4259, 0.23, 0.7557], ["Hf", 0.9685, 0.7852, 0.9327], ["O", 0.5037, 0.3962, 0.7241], ["O", 0.36, 0.6775, 0.6664], ["Hf", 0.4947, 0.354, 0.9331], ["O", 0.4997, 0.4941, 0.9628], ["O", 0.4662, 0.1627, 0.9028], ["O", 0.1482, 0.7253, 0.8446], ["O", 0.3968, 0.0349, 0.7778], ["Hf", 0.5087, 0.747, 0.8152], ["Hf", 0.3205, 0.344, 0.6958], ["O", 0.9814, 0.9689, 0.9622], ["O", 0.5999, 0.2227, 0.8467], ["Hf", 0.895, 0.3865, 0.6978], ["Mg", 0.9436, 0.2346, 0.7656], ["O", 0.8491, 0.703, 0.8572], ["O", 0.8329, 0.6491, 0.9636], ["O", 0.1742, 0.329, 0.6656], ["O", 0.6894, 0.3334, 0.6686], ["O", 0.6902, 0.8758, 0.6661], ["O", 0.4168, 0.402, 0.8392], ["O", 0.1133, 0.2539, 0.8331], ["O", 0.2028, 0.7059, 0.7856], ["Hf", 0.2555, 0.5983, 0.7493], ["Hf", 0.7314, 0.3225, 0.8083], ["O", 0.4732, 0.9708, 0.9614], ["O", 0.0787, 0.8771, 0.8079], ["O", 0.7933, 0.2573, 0.8975], ["O", 0.088, 0.8236, 0.7358], ["O", 0.14, 0.4301, 0.8877], ["Hf", 0.509, 0.8118, 0.6952], ["O", 0.2858, 0.5627, 0.8333], ["O", 0.8441, 0.841, 0.908], ["O", 0.5036, 0.4996, 0.6694]]}, "structure_after_r2scan": {"lattice_angstrom": [[9.228, 5.328, 0.0], [-9.228, 5.328, 0.0], [0.0, 0.0, 43.561]], "sites_fractional": [["Si", 0.0054, 0.5068, 0.6285], ["Si", 0.167, 0.8416, 0.6309], ["Si", 0.0013, 0.0055, 0.6285], ["Si", 0.1673, 0.3347, 0.6281], ["Si", 0.3361, 0.6685, 0.6289], ["Si", 0.3368, 0.1713, 0.6287], ["Si", 0.5016, 0.5031, 0.6302], ["Si", 0.6718, 0.8432, 0.6283], ["Si", 0.5001, 0.9975, 0.6294], ["Si", 0.673, 0.3377, 0.6303], ["Si", 0.8309, 0.6694, 0.6318], ["Si", 0.8363, 0.1767, 0.6271], ["C", 0.171, 0.6746, 0.6158], ["C", 0.3358, 0.0034, 0.6153], ["C", 0.169, 0.1685, 0.6142], ["C", 0.3351, 0.5015, 0.6148], ["C", 0.5022, 0.8351, 0.6141], ["C", 0.5053, 0.3386, 0.6155], ["C", 0.6671, 0.6714, 0.6161], ["C", 0.837, 0.0079, 0.6141], ["C", 0.6656, 0.1684, 0.6148], ["C", 0.8359, 0.5052, 0.6157], ["C", 0.9976, 0.8352, 0.6159], ["C", 0.0039, 0.3397, 0.6137], ["Si", 0.1675, 0.6685, 0.5719], ["Si", 0.3337, 0.0003, 0.5717], ["Si", 0.167, 0.1665, 0.5711], ["Si", 0.3339, 0.5002, 0.5714], ["Si", 0.5002, 0.8336, 0.5711], ["Si", 0.5013, 0.3343, 0.5718], ["Si", 0.6665, 0.6672, 0.572], ["Si", 0.834, 0.0013, 0.571], ["Si", 0.6658, 0.1668, 0.5714], ["Si", 0.8334, 0.501, 0.5719], ["Si", 0.9991, 0.833, 0.572], ["Si", 0.0008, 0.3345, 0.5709], ["C", 0.1667, 0.5, 0.557], ["C", 0.3333, 0.8333, 0.557], ["C", 0.1667, 1.0, 0.557], ["C", 0.3333, 0.3333, 0.557], ["C", 0.5, 0.6667, 0.557], ["C", 0.5, 0.1667, 0.557], ["C", 0.6667, 0.5, 0.557], ["C", 0.8333, 0.8333, 0.557], ["C", 0.6667, 1.0, 0.557], ["C", 0.8333, 0.3333, 0.557], ["C", 0.0, 0.6667, 0.557], ["C", 0.0, 0.1667, 0.557], ["Si", 0.1667, 0.5, 0.5135], ["Si", 0.3333, 0.8333, 0.5135], ["Si", 0.1667, 1.0, 0.5135], ["Si", 0.3333, 0.3333, 0.5135], ["Si", 0.5, 0.6667, 0.5135], ["Si", 0.5, 0.1667, 0.5135], ["Si", 0.6667, 0.5, 0.5135], ["Si", 0.8333, 0.8333, 0.5135], ["Si", 0.6667, 1.0, 0.5135], ["Si", 0.8333, 0.3333, 0.5135], ["Si", 0.0, 0.6667, 0.5135], ["Si", 0.0, 0.1667, 0.5135], ["C", 0.1667, 0.6667, 0.499], ["C", 0.3333, 0.0, 0.499], ["C", 0.1667, 0.1667, 0.499], ["C", 0.3333, 0.5, 0.499], ["C", 0.5, 0.8333, 0.499], ["C", 0.5, 0.3333, 0.499], ["C", 0.6667, 0.6667, 0.499], ["C", 0.8333, 0.0, 0.499], ["C", 0.6667, 0.1667, 0.499], ["C", 0.8333, 0.5, 0.499], ["C", 0.0, 0.8333, 0.499], ["C", 0.0, 0.3333, 0.499], ["Si", 0.1667, 0.6667, 0.4557], ["Si", 0.3333, 0.0, 0.4557], ["Si", 0.1667, 0.1667, 0.4557], ["Si", 0.3333, 0.5, 0.4557], ["Si", 0.5, 0.8333, 0.4557], ["Si", 0.5, 0.3333, 0.4557], ["Si", 0.6667, 0.6667, 0.4557], ["Si", 0.8333, 0.0, 0.4557], ["Si", 0.6667, 0.1667, 0.4557], ["Si", 0.8333, 0.5, 0.4557], ["Si", 0.0, 0.8333, 0.4557], ["Si", 0.0, 0.3333, 0.4557], ["C", 1.0, 0.5, 0.4414], ["C", 0.1667, 0.8333, 0.4414], ["C", 0.0, 0.0, 0.4414], ["C", 0.1667, 0.3333, 0.4414], ["C", 0.3333, 0.6667, 0.4414], ["C", 0.3333, 0.1667, 0.4414], ["C", 0.5, 0.5, 0.4414], ["C", 0.6667, 0.8333, 0.4414], ["C", 0.5, 1.0, 0.4414], ["C", 0.6667, 0.3333, 0.4414], ["C", 0.8333, 0.6667, 0.4414], ["C", 0.8333, 0.1667, 0.4414], ["Si", 1.0, 0.5, 0.3979], ["Si", 0.1667, 0.8333, 0.3979], ["Si", 0.0, 0.0, 0.3979], ["Si", 0.1667, 0.3333, 0.3979], ["Si", 0.3333, 0.6667, 0.3979], ["Si", 0.3333, 0.1667, 0.3979], ["Si", 0.5, 0.5, 0.3979], ["Si", 0.6667, 0.8333, 0.3979], ["Si", 0.5, 1.0, 0.3979], ["Si", 0.6667, 0.3333, 0.3979], ["Si", 0.8333, 0.6667, 0.3979], ["Si", 0.8333, 0.1667, 0.3979], ["C", 0.1667, 0.6667, 0.3834], ["C", 0.3333, 0.0, 0.3834], ["C", 0.1667, 0.1667, 0.3834], ["C", 0.3333, 0.5, 0.3834], ["C", 0.5, 0.8333, 0.3834], ["C", 0.5, 0.3333, 0.3834], ["C", 0.6667, 0.6667, 0.3834], ["C", 0.8333, 0.0, 0.3834], ["C", 0.6667, 0.1667, 0.3834], ["C", 0.8333, 0.5, 0.3834], ["C", 0.0, 0.8333, 0.3834], ["C", 0.0, 0.3333, 0.3834], ["H", 0.1667, 0.6667, 0.3589], ["H", 0.3333, 0.0, 0.3589], ["H", 0.1667, 0.1667, 0.3589], ["H", 0.3333, 0.5, 0.3589], ["H", 0.5, 0.8333, 0.3589], ["H", 0.5, 0.3333, 0.3589], ["H", 0.6667, 0.6667, 0.3589], ["H", 0.8333, 0.0, 0.3589], ["H", 0.6667, 0.1667, 0.3589], ["H", 0.8333, 0.5, 0.3589], ["H", 0.0, 0.8333, 0.3589], ["H", 0.0, 0.3333, 0.3589], ["Si", 0.9961, 0.4926, 0.9982], ["Si", 0.1645, 0.8306, 0.0009], ["Si", 0.9959, 0.9934, 0.0009], ["Si", 0.1654, 0.3301, 0.998], ["Si", 0.3283, 0.6623, 0.001], ["Si", 0.3332, 0.163, 0.9994], ["Si", 0.4963, 0.4972, 0.0002], ["Si", 0.6644, 0.8297, 0.0004], ["Si", 0.4951, 0.9923, 0.9997], ["Si", 0.6632, 0.3286, 0.9994], ["Si", 0.8287, 0.6564, 0.0011], ["Si", 0.8323, 0.1627, 0.9994], ["C", 0.1612, 0.6621, 0.0139], ["C", 0.3318, 0.997, 0.0143], ["C", 0.1652, 0.1619, 0.0129], ["C", 0.3306, 0.4969, 0.0145], ["C", 0.4975, 0.8291, 0.0147], ["C", 0.4977, 0.3299, 0.0141], ["C", 0.665, 0.6632, 0.0141], ["C", 0.8313, 0.9962, 0.0147], ["C", 0.663, 0.1614, 0.013], ["C", 0.8306, 0.4921, 0.0144], ["C", 0.9964, 0.8274, 0.0147], ["C", 0.9984, 0.3295, 0.0137], ["Si", 0.165, 0.6653, 0.0576], ["Si", 0.3332, 0.9997, 0.0578], ["Si", 0.1666, 0.1662, 0.0571], ["Si", 0.3327, 0.4993, 0.0576], ["Si", 0.4997, 0.8327, 0.0579], ["Si", 0.4995, 0.3325, 0.0576], ["Si", 0.6662, 0.6662, 0.0577], ["Si", 0.833, 0.9995, 0.0578], ["Si", 0.666, 0.1658, 0.0572], ["Si", 0.833, 0.4981, 0.0577], ["Si", 0.9993, 0.8322, 0.058], ["Si", 0.9999, 0.333, 0.0571], ["C", 0.1667, 0.5, 0.0721], ["C", 0.3333, 0.8333, 0.0721], ["C", 0.1667, 1.0, 0.0721], ["C", 0.3333, 0.3333, 0.0721], ["C", 0.5, 0.6667, 0.0721], ["C", 0.5, 0.1667, 0.0721], ["C", 0.6667, 0.5, 0.0721], ["C", 0.8333, 0.8333, 0.0721], ["C", 0.6667, 1.0, 0.0721], ["C", 0.8333, 0.3333, 0.0721], ["C", 0.0, 0.6667, 0.0721], ["C", 0.0, 0.1667, 0.0721], ["Si", 0.1667, 0.5, 0.1156], ["Si", 0.3333, 0.8333, 0.1156], ["Si", 0.1667, 1.0, 0.1156], ["Si", 0.3333, 0.3333, 0.1156], ["Si", 0.5, 0.6667, 0.1156], ["Si", 0.5, 0.1667, 0.1156], ["Si", 0.6667, 0.5, 0.1156], ["Si", 0.8333, 0.8333, 0.1156], ["Si", 0.6667, 1.0, 0.1156], ["Si", 0.8333, 0.3333, 0.1156], ["Si", 0.0, 0.6667, 0.1156], ["Si", 0.0, 0.1667, 0.1156], ["C", 0.1667, 0.6667, 0.1301], ["C", 0.3333, 0.0, 0.1301], ["C", 0.1667, 0.1667, 0.1301], ["C", 0.3333, 0.5, 0.1301], ["C", 0.5, 0.8333, 0.1301], ["C", 0.5, 0.3333, 0.1301], ["C", 0.6667, 0.6667, 0.1301], ["C", 0.8333, 0.0, 0.1301], ["C", 0.6667, 0.1667, 0.1301], ["C", 0.8333, 0.5, 0.1301], ["C", 0.0, 0.8333, 0.1301], ["C", 0.0, 0.3333, 0.1301], ["Si", 0.1667, 0.6667, 0.1734], ["Si", 0.3333, 0.0, 0.1734], ["Si", 0.1667, 0.1667, 0.1734], ["Si", 0.3333, 0.5, 0.1734], ["Si", 0.5, 0.8333, 0.1734], ["Si", 0.5, 0.3333, 0.1734], ["Si", 0.6667, 0.6667, 0.1734], ["Si", 0.8333, 0.0, 0.1734], ["Si", 0.6667, 0.1667, 0.1734], ["Si", 0.8333, 0.5, 0.1734], ["Si", 0.0, 0.8333, 0.1734], ["Si", 0.0, 0.3333, 0.1734], ["C", 1.0, 0.5, 0.1877], ["C", 0.1667, 0.8333, 0.1877], ["C", 0.0, 0.0, 0.1877], ["C", 0.1667, 0.3333, 0.1877], ["C", 0.3333, 0.6667, 0.1877], ["C", 0.3333, 0.1667, 0.1877], ["C", 0.5, 0.5, 0.1877], ["C", 0.6667, 0.8333, 0.1877], ["C", 0.5, 1.0, 0.1877], ["C", 0.6667, 0.3333, 0.1877], ["C", 0.8333, 0.6667, 0.1877], ["C", 0.8333, 0.1667, 0.1877], ["Si", 1.0, 0.5, 0.2312], ["Si", 0.1667, 0.8333, 0.2312], ["Si", 0.0, 0.0, 0.2312], ["Si", 0.1667, 0.3333, 0.2312], ["Si", 0.3333, 0.6667, 0.2312], ["Si", 0.3333, 0.1667, 0.2312], ["Si", 0.5, 0.5, 0.2312], ["Si", 0.6667, 0.8333, 0.2312], ["Si", 0.5, 1.0, 0.2312], ["Si", 0.6667, 0.3333, 0.2312], ["Si", 0.8333, 0.6667, 0.2312], ["Si", 0.8333, 0.1667, 0.2312], ["C", 0.1667, 0.6667, 0.2457], ["C", 0.3333, 0.0, 0.2457], ["C", 0.1667, 0.1667, 0.2457], ["C", 0.3333, 0.5, 0.2457], ["C", 0.5, 0.8333, 0.2457], ["C", 0.5, 0.3333, 0.2457], ["C", 0.6667, 0.6667, 0.2457], ["C", 0.8333, 0.0, 0.2457], ["C", 0.6667, 0.1667, 0.2457], ["C", 0.8333, 0.5, 0.2457], ["C", 0.0, 0.8333, 0.2457], ["C", 0.0, 0.3333, 0.2457], ["H", 0.1667, 0.6667, 0.2702], ["H", 0.3333, 0.0, 0.2702], ["H", 0.1667, 0.1667, 0.2702], ["H", 0.3333, 0.5, 0.2702], ["H", 0.5, 0.8333, 0.2702], ["H", 0.5, 0.3333, 0.2702], ["H", 0.6667, 0.6667, 0.2702], ["H", 0.8333, 0.0, 0.2702], ["H", 0.6667, 0.1667, 0.2702], ["H", 0.8333, 0.5, 0.2702], ["H", 0.0, 0.8333, 0.2702], ["H", 0.0, 0.3333, 0.2702], ["O", 0.3903, 0.611, 0.9133], ["O", 0.4199, 0.9049, 0.904], ["O", 0.8008, 0.4894, 0.7212], ["Hf", 0.0974, 0.9519, 0.701], ["O", 0.3836, 0.5706, 0.7814], ["O", 0.8102, 0.6639, 0.6695], ["O", 0.9676, 0.9399, 0.8499], ["O", 0.1644, 0.8458, 0.9626], ["O", 0.3788, 0.7935, 0.7318], ["O", 0.7158, 0.1716, 0.7797], ["O", 0.5531, 0.3235, 0.788], ["Hf", 0.2578, 0.3809, 0.8042], ["O", 0.7788, 0.6728, 0.7517], ["O", 0.0424, 0.5252, 0.7309], ["Hf", 0.6178, 0.084, 0.8824], ["O", 0.6685, 0.9432, 0.9078], ["Hf", 0.7551, 0.8439, 0.7575], ["Hf", 0.0514, 0.0377, 0.8089], ["O", 0.3456, 0.1809, 0.6665], ["O", 0.667, 0.9846, 0.7213], ["O", 0.9096, 0.9405, 0.722], ["O", 0.8793, 0.5019, 0.7925], ["Hf", 0.2474, 0.885, 0.8086], ["O", 0.1715, 0.3352, 0.9615], ["Mg", 0.5058, 0.1604, 0.6851], ["Hf", 0.6715, 0.5712, 0.7061], ["O", 0.9159, 0.2322, 0.721], ["O", 0.9587, 0.6367, 0.9076], ["O", 0.5196, 0.1438, 0.7282], ["Hf", 0.4895, 0.8006, 0.934], ["O", 0.9915, 0.4857, 0.9599], ["O", 0.2586, 0.05, 0.8377], ["Hf", 0.7454, 0.8182, 0.8594], ["O", 0.8321, 0.1519, 0.9622], ["O", 0.9827, 0.1414, 0.9023], ["Hf", 0.4038, 0.226, 0.8599], ["O", 0.2369, 0.2026, 0.7842], ["O", 0.7563, 0.0632, 0.8557], ["Hf", 0.0622, 0.5332, 0.8174], ["O", 0.9079, 0.0364, 0.7794], ["Hf", 0.8529, 0.0189, 0.933], ["O", 0.1469, 0.9169, 0.9052], ["Hf", 0.962, 0.246, 0.868], ["O", 0.661, 0.8361, 0.9624], ["O", 0.6619, 0.4538, 0.9095], ["O", 0.3602, 0.3399, 0.8953], ["Hf", 0.0011, 0.7796, 0.8695], ["O", 0.5812, 0.8531, 0.774], ["O", 0.1618, 0.866, 0.6677], ["Mg", 0.1827, 0.4869, 0.9363], ["O", 0.9938, 0.0141, 0.6666], ["O", 0.8426, 0.1961, 0.6648], ["Hf", 0.327, 0.9906, 0.9307], ["O", 0.6601, 0.3326, 0.9611], ["O", 0.5218, 0.6949, 0.8589], ["Hf", 0.821, 0.4367, 0.9272], ["O", 0.2715, 0.4568, 0.7231], ["O", 0.4207, 0.8702, 0.8219], ["O", 0.4988, 0.9858, 0.6675], ["O", 0.6052, 0.714, 0.7184], ["Hf", 0.3367, 0.5033, 0.8744], ["Hf", 0.8463, 0.0512, 0.6946], ["Hf", 0.5385, 0.0015, 0.756], ["O", 0.3503, 0.1614, 0.9606], ["O", 0.0095, 0.5065, 0.6657], ["O", 0.7061, 0.7962, 0.814], ["O", 0.8979, 0.3638, 0.8385], ["O", 0.0925, 0.4027, 0.7831], ["O", 0.3222, 0.6677, 0.9636], ["Hf", 0.9519, 0.6366, 0.7534], ["O", 0.2361, 0.146, 0.7208], ["Hf", 0.4091, 0.2166, 0.7549], ["Hf", 0.9751, 0.7985, 0.9368], ["O", 0.4964, 0.3871, 0.7236], ["O", 0.3543, 0.6719, 0.6661], ["Hf", 0.4837, 0.3523, 0.9324], ["O", 0.4968, 0.4932, 0.9629], ["O", 0.4557, 0.1624, 0.9027], ["O", 0.107, 0.7173, 0.8415], ["O", 0.3723, 0.02, 0.7751], ["Hf", 0.4886, 0.7333, 0.8134], ["Hf", 0.3161, 0.34, 0.6952], ["O", 0.9799, 0.9712, 0.9627], ["O", 0.5806, 0.2119, 0.8478], ["Hf", 0.8875, 0.3854, 0.698], ["Mg", 0.9201, 0.2208, 0.7659], ["O", 0.797, 0.6658, 0.8591], ["O", 0.8333, 0.642, 0.9636], ["O", 0.1703, 0.3264, 0.6653], ["O", 0.6823, 0.3319, 0.6686], ["O", 0.6842, 0.8743, 0.6661], ["O", 0.3951, 0.3905, 0.8385], ["O", 0.0878, 0.2342, 0.8335], ["O", 0.1647, 0.6881, 0.7823], ["Hf", 0.2397, 0.5871, 0.7483], ["Hf", 0.7104, 0.3118, 0.8084], ["O", 0.4739, 0.9693, 0.9616], ["O", 0.0569, 0.869, 0.7929], ["O", 0.7867, 0.2628, 0.9004], ["O", 0.0801, 0.8117, 0.7304], ["O", 0.1284, 0.4294, 0.889], ["Hf", 0.5008, 0.8063, 0.6948], ["O", 0.2568, 0.5468, 0.8334], ["O", 0.8569, 0.8414, 0.9079], ["O", 0.4991, 0.4948, 0.6689]]}, "definitions": "The barrier for holes is the channel's valence edge less the insulator's, and that for electrons is the insulator's conduction edge less the channel's. By our own rule, the glass's valence edge passes over one filled level for every 20 anions, which in oxides usually puts it 0.2 to 0.7 eV under the highest, and with nitrogen can put it further. Its conduction edge passes over up to as many empty levels that are spread over fewer than ten atoms.", "run_times": ["r²SCAN and HSE06 on the channel's crystal (8 atoms): 8 s on 16 vCPUs (Intel Xeon).", "melt, quench and vibrations of the glass with PET-MAD, 6 runs (104 atoms): 1,799 to 2,653 s each on 4 vCPUs (AMD EPYC).", "r²SCAN relaxation of the glass in the DFT code, 6 runs (104 atoms): 200 to 712 s each on 16 vCPUs (AMD EPYC).", "levels of the glass in the DFT code, once with HSE06 and twice with dielectric-dependent PBE0, 6 runs (104 atoms): 451 to 629 s each on 16 vCPUs (AMD EPYC).", "melt and quench of the insulator on the channel with PET-MAD, 10 runs (273 atoms): 1,265 to 5,792 s each on 16 vCPUs (AMD EPYC).", "r²SCAN relaxation of the stack in the DFT code, 10 runs (369 atoms): 185 to 713 s each on 16 vCPUs (AMD EPYC, Intel Xeon)."]}